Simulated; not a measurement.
{"formula": "VP3O9", "space_group": "Cc", "property": "relaxed structure and formation energy", "method": {"name": "r²SCAN+U (U = 1 eV on V)", "program": "dft", "known_error": "On oxides and halides with a U in our tests, it missed measured formation enthalpies by 0.03 eV per atom and volumes by 1% on average. Its competing phases and elements may have used any of our builds. Put on one zero, their energies agreed within 0.13 meV per atom in nine of ten, but about one magnetic run in fifty ended in another state."}, "notes": ["A learned potential took the relaxation's first steps, and DFT finished it. No distortion of lower symmetry was looked for, except any that an order of spins or orbitals brings, so the crystal may be unstable against one.", "The hull is built from a list of measured and predicted phases of these elements, in the same method. Most of those were relaxed by a learned potential and then loosely by DFT, which in a few left the potential's cell as it was.", "The energies of the metals with a U, and of O₂, F₂ and Cl₂, each have a shift that is fitted to measured formation enthalpies.", "A label such as V1 counts that element's sites, in the structure's order.", "The formation energy is relative to V's fitted energy, black P (measured enthalpies usually start from red P or else from white P, which lies higher) and O₂'s fitted energy.", "In our tests on oxides, the gap in r²SCAN with a U missed measured ones by 0.5 eV on average, and was about as often too wide as too narrow.", "r²SCAN+U can choose the wrong magnetic order, or give one to a crystal that really has none."], "caution": "Some of these results are doubtful; see the notes after them.", "structure": {"cell": {"a": 13.242, "b": 19.169, "c": 9.473, "beta": 127.19}, "sites": [["V", "4a", 0, 0.0796, 0], ["V", "4a", 0.0034, 0.4116, 0.0035], ["V", "4a", 0.4812, 0.2553, 0.9666], ["P", "4a", 0.1287, 0.1958, 0.303], ["P", "4a", 0.1294, 0.1365, 0.8091], ["P", "4a", 0.146, 0.4728, 0.8382], ["P", "4a", 0.2253, 0.3552, 0.7098], ["P", "4a", 0.2529, 0.3135, 0.2546], ["P", "4a", 0.2653, 0.0197, 0.7743], ["P", "4a", 0.348, 0.1369, 0.6541], ["P", "4a", 0.3522, 0.1978, 0.1529], ["P", "4a", 0.3651, 0.4691, 0.6807], ["O", "4a", 0.0179, 0.214, 0.2987], ["O", "4a", 0.0283, 0.1094, 0.818], ["O", "4a", 0.0476, 0.4644, 0.8666], ["O", "4a", 0.0914, 0.1703, 0.6419], ["O", "4a", 0.0987, 0.163, 0.1381], ["O", "4a", 0.1295, 0.4695, 0.2211], ["O", "4a", 0.1288, 0.3086, 0.5641], ["O", "4a", 0.1343, 0.3374, 0.083], ["O", "4a", 0.1534, 0.0183, 0.1232], ["O", "4a", 0.1548, 0.4007, 0.7652], ["O", "4a", 0.22, 0.2609, 0.3525], ["O", "4a", 0.2177, 0.1445, 0.4625], ["O", "4a", 0.2171, 0.1897, 0.9669], ["O", "4a", 0.2282, 0.076, 0.8579], ["O", "4a", 0.2639, 0.4083, 0.6202], ["O", "4a", 0.2824, 0.4761, 0.0251], ["O", "4a", 0.3285, 0.0616, 0.7017], ["O", "4a", 0.3343, 0.2702, 0.2151], ["O", "4a", 0.3403, 0.3667, 0.3878], ["O", "4a", 0.34, 0.324, 0.873], ["O", "4a", 0.3565, 0.1887, 0.7781], ["O", "4a", 0.3678, 0.0209, 0.4307], ["O", "4a", 0.374, 0.1422, 0.278], ["O", "4a", 0.3978, 0.499, 0.8497], ["O", "4a", 0.4524, 0.2095, 0.1293], ["O", "4a", 0.4557, 0.1355, 0.6435], ["O", "4a", 0.4736, 0.4459, 0.6845]], "relaxed_in": "r²SCAN+U (U = 1 eV on V)", "before_relaxation": {"source": "a measured one from the Crystallography Open Database", "space_group": "Cc", "cell": {"a": 13.19, "b": 19.095, "c": 9.432, "beta": 127.15}, "sites": [["V", "4a", 0, 0.0798, 0], ["V", "4a", 0.0029, 0.4115, 0.005], ["V", "4a", 0.4808, 0.2549, 0.9677], ["P", "4a", 0.1291, 0.1965, 0.3043], ["P", "4a", 0.1309, 0.1371, 0.8099], ["P", "4a", 0.1461, 0.4733, 0.84], ["P", "4a", 0.2256, 0.3558, 0.7099], ["P", "4a", 0.2527, 0.3142, 0.2551], ["P", "4a", 0.2656, 0.0197, 0.7747], ["P", "4a", 0.3467, 0.137, 0.6547], ["P", "4a", 0.3526, 0.1982, 0.1532], ["P", "4a", 0.3668, 0.4681, 0.6805], ["O", "4a", 0.0183, 0.216, 0.2994], ["O", "4a", 0.0308, 0.1097, 0.8223], ["O", "4a", 0.0511, 0.4652, 0.8716], ["O", "4a", 0.0914, 0.1702, 0.6439], ["O", "4a", 0.1002, 0.1635, 0.1411], ["O", "4a", 0.1269, 0.4686, 0.2207], ["O", "4a", 0.1275, 0.3087, 0.5654], ["O", "4a", 0.1365, 0.3371, 0.0859], ["O", "4a", 0.1533, 0.019, 0.1249], ["O", "4a", 0.1572, 0.4027, 0.7619], ["O", "4a", 0.2173, 0.2633, 0.3536], ["O", "4a", 0.2179, 0.1455, 0.4576], ["O", "4a", 0.2195, 0.1892, 0.9639], ["O", "4a", 0.227, 0.0765, 0.8592], ["O", "4a", 0.2625, 0.4079, 0.6219], ["O", "4a", 0.286, 0.4765, 0.0179], ["O", "4a", 0.3276, 0.0603, 0.6962], ["O", "4a", 0.3335, 0.2706, 0.2112], ["O", "4a", 0.3384, 0.3679, 0.3872], ["O", "4a", 0.343, 0.3251, 0.8739], ["O", "4a", 0.357, 0.1876, 0.7815], ["O", "4a", 0.3711, 0.0197, 0.4349], ["O", "4a", 0.3766, 0.1423, 0.2793], ["O", "4a", 0.4001, 0.4981, 0.8507], ["O", "4a", 0.4522, 0.2099, 0.1288], ["O", "4a", 0.4544, 0.1349, 0.6413], ["O", "4a", 0.4762, 0.4456, 0.6845]]}}, "values": {"formation_energy_eV_per_atom": -2.471, "energy_above_hull_meV_per_atom": 0, "band_gap_eV": 1.62, "gap_is_direct": true, "least_direct_gap_eV": 1.62, "density_g_per_cm3": 2.99, "volume_Å3_per_atom": 12.28, "magnetic_order": "ferromagnetic", "kind_of_order_is_decided_in_this_method": false, "net_moment_μB_per_formula_unit": 2.0, "dimensions_of_bonding": 3, "is_polar": true, "nearest_neighbours_Å": {"P–O": 1.48, "V–O": 1.97}, "neighbours": {"V1, V2 and V3": "6 O at 1.97 to 2.05 Å [VO₆ octahedron, angles 84 to 95°]", "P1, P2, P3, P4, P5, P6, P7, P8 and P9": "4 O at 1.48 to 1.60 Å", "O1, O2, O3, O4, O5, O6, O7, O8, O9, O19, O20, O21, O22, O23, O24, O25, O26 and O27": "1 P at 1.48 to 1.50 Å and 1 V at 1.97 to 2.05 Å (P–O–V 133 to 157°)", "O10, O11, O12, O13, O14, O15, O16, O17 and O18": "2 P at 1.57 to 1.60 Å (138 to 147° apart)"}, "lowest_mixture_of_other_formulas": [{"formula": "V2P5O16", "space_group": "P2/c", "share_of_atoms": 0.885, "formation_energy_eV_per_atom": -2.464, "structure_is_from": "the Materials Project"}, {"formula": "P2O5", "space_group": "Pnma", "share_of_atoms": 0.108, "formation_energy_eV_per_atom": -2.224, "structure_is_from": "the Materials Project"}, {"formula": "P", "share_of_atoms": 0.008}], "energy_above_that_mixture_meV_per_atom": -52}, "measured": ["Measured at an unlisted temperature: a = 13.190 Å, b = 19.095 Å, c = 9.432 Å and β = 127.15° (Middlemiss et al., Canadian Journal of Chemistry 55, 1673, 1977; COD 1530419). The relaxed volume is 1.2% larger. In the measured cell, the relaxed fractional coordinates put every atom within 0.11 Å of its measured place.", "Measured: volume 12.14 Å³/atom (diffraction)."], "notes_on_the_results": {"notes": ["The lowest orders that were compared lie within 1 meV per magnetic atom of each other, so in this method the crystal would order only below about 10 K, if at all, unless other pairs of spins couple more strongly.", "Through its 6 O, each V shares corners with 6 P. Through its 4 O, each P shares corners with 2 V and 2 P (P–O–P 138 to 147°).", "Another structure of this formula, one from the Materials Project in space group Cc too but with its atoms arranged differently, lies 7 meV per atom above the crystal.", "The relaxed crystal is itself among the listed phases, one from the Materials Project, and the Materials Project or the COD lists a sample in its space group.", "The magnetic order is undecided, since the lowest states are too close to rank with confidence.", "Occupations of the d shells' natural orbitals, out of 1 for each spin, with U = 1 eV on V: V1, majority 0.99 × 2, 0.24, 0.19, 0.13 and minority 0.20, 0.18, 0.09, 0.06, 0.05; V2, majority 0.99 × 2, 0.22, 0.20, 0.12 and minority 0.20, 0.18, 0.09, 0.07, 0.06; V3, majority 0.99 × 2, 0.21 × 2, 0.12 and minority 0.19 × 2, 0.09, 0.06 × 2.", "The electrons with a U may settle in several states, and this is the lowest that a search found in this cell.", "The band gap is direct, at the zone-boundary point k = (0, 1, 0). Both edges of the gap belong to the majority spin. Here k is in the reciprocal axes of the conventional cell."]}, "run_times": {"relaxation_and_ground_state": ["The learned potential PET-OMat, first guess at the structure, which DFT may not use (78 atoms): 30 s on 4 vCPUs (AMD EPYC).", "r²SCAN+U single point, 41 runs: from 25 s (78 atoms, 6 k-points, spin-polarised, light settings) to 10 min (156 atoms, 24 k-points, spin-polarised) on 16 vCPUs, summing to 73 min.", "r²SCAN+U search for the lowest filling of the orbitals, 2 runs (78 atoms, 4 k-points, spin-polarised, light settings): 72 s to 8.6 min each on 16 vCPUs (AMD EPYC).", "r²SCAN+U relaxation (78 atoms, 12 k-points, spin-polarised, 8 steps): 2.3 min on 16 vCPUs (AMD EPYC).", "r²SCAN+U single point with band energies, 2 runs (78 atoms, 48 k-points, spin-polarised): 2.4 min (bands at 16 k-points) and 5.2 min (bands at 48 k-points) on 16 vCPUs (AMD EPYC).", "Together these used 25 vCPU-hours."]}}